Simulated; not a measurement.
{"formula": "NaPrO2", "space_group": "I4_1/amd", "property": "point defect", "of": {"defect": "Pr on Na's site"}, "method": {"name": "HSE06 supercell at one k-point, with the atoms held where r²SCAN left them after a search in PBEsol, and corrected for its size, with the 4f electrons of Pr held in the core, as many as Pr³⁺ has", "program": "VASP 6.6.1, with our DFT code for the band gap and the permittivities, and pydefect 0.10.1 for the correction", "known_error": "This sort of defect wasn't checked systematically, but donors' levels deeper than 0.1 eV were 0.3 eV from measured ones on average, and anion vacancies' 0.5 eV; any level at which the 4f shell of Pr gains or loses an electron is missing, and so is any charge that needs one."}, "notes": ["Charges from +2 to 0 were calculated, in a supercell of 64 atoms whose images lie 9.6 Å apart. There, at one mean-value k-point, away from Γ, VASP relaxed ten defect structures with PBEsol, and then, with r²SCAN, the best at each charge that the defect held. A relaxation stops, often at its first step in the second functional, once it is predicted to gain under 4 meV more in the first or 8 meV in the second, and that gain is counted. One that runs out of steps may have up to 50 meV left. The size correction (after Kumagai and Oba) uses a static permittivity of 14 to 27 by axis.", "Only the nearest neighbours are listed, so longer bonds may be left out.", "The remaining notes are on the crystal's structure and ground state.", "Pr is calculated as trivalent, with its 4f electrons held in the core, so their moment and levels are left out. Its PAW file is pslibrary's, regenerated with an added f projector that was set by agreement with VASP.", "Pr's filled 4f level can really lie above the anions' bands, and narrow the gap greatly.", "The gap in r²SCAN is usually too narrow, unless a real 4f level lies inside it."], "caution": "Some of these results are doubtful; see the notes after them.", "structure": {"origin_choice": 2, "cell": {"a": 4.784, "c": 11.135}, "sites": [["Na", "4a", 0, 0.75, 0.125], ["Pr", "4b", 0, 0.25, 0.375], ["O", "8e", 0, 0.25, 0.156]], "relaxed_in": "r²SCAN", "starting_structure": "a calculated one from the Materials Project"}, "values": {"host_band_gap_eV": 4.74, "stable_charges": null, "transition_levels": [{"charges": "+2/+1", "above_valence_band_eV": null, "below_conduction_band_eV": null}, {"charges": "+1/0", "above_valence_band_eV": null, "below_conduction_band_eV": null}]}, "ground_state": {"method": "r²SCAN", "program": "our DFT code", "energy_above_hull_meV_per_atom": 0, "magnetic_order_without_4f_moments": "none"}, "notes_on_the_results": {"notes": ["VASP then ran HSE06 on four of the defect's structures and on the perfect cell, with the atoms held. Those are the states that were stable in r²SCAN or might become so, and the hybrid hasn't tested any other charge. The valence-band top is the perfect cell's highest level, moved by r²SCAN's step from its k-point to the true top, and the gap of 4.7 eV is HSE06's by our DFT code. The 4f electrons of Pr are held in the core, so any band edge, level or trapping that they would bring is left out.", "As the Fermi level rises through the gap, the defect's charge seems to go from +2 to +1, then 0. (+2/+1) isn't settled: at a charge of +1, the study in r²SCAN, with self-interaction taken out, traps its electron, and the hybrid binds it less than that study does, and by under 0.6 eV if at all, on a structure from that study. Whatever that state's energy, the charges +2 and 0 cross 4.57 eV above the valence-band top and 0.17 eV below the conduction-band bottom. (+1/0) isn't settled: at a charge of +1, the study in r²SCAN, with self-interaction taken out, traps its electron, and the hybrid binds it less than that study does, and by under 0.6 eV if at all, on a structure from that study. The charge of 0 may not be stable at all, since the state at a charge of +1 may lie lower. No negative state was found to be stable in the gap.", "Counting from the valence-band top, the study from r²SCAN's energies, in the same gap, has (+2/+1) at 3.87 eV; (+1/0) not settled. That study's energy at a charge of +1 isn't plain r²SCAN's, whose self-interaction tends to spread a carrier. The trapped electron's energy is taken from its orbital, as calculated in the same structure without that carrier. Not all of that study's levels are settled.", "At a charge of +2, it has 6 O at 2.37 to 2.78 Å, where Na had 4 O at 2.42 Å. At a charge of 0, it has 5 O at 2.44 to 2.54 Å, where Na had 4 O at 2.42 Å.", "With self-interaction taken out, the study in r²SCAN traps an electron 0.87 eV from the conduction-band bottom, at a charge of +1. Methods can differ by half an eV or more on such a carrier, even on one structure.", "No run was made at a negative charge, since the search stops where PBEsol shows no level of the defect's own for more electrons, so such a state isn't ruled out.", "These further numbers aren't settled. A state at a charge of +1 isn't counted, since a carrier is bound less than in r²SCAN with its self-interaction taken out. If it is counted, then by HSE06's own states, at +2, +1 and 0, (+2/+1) lies 0.30 eV below the conduction-band bottom, and (+1/0) lies 0.04 eV below the conduction-band bottom.", "HSE06 often makes so wide a gap too narrow, by a few tenths of an eV or, in the widest, by over 2 eV, so levels may lie further from one edge or both than is given, and one just inside the true gap may be missed.", "The remaining notes are on the crystal's structure and ground state.", "Learned potentials relaxed some other structures of this formula and put them higher, and DFT didn't calculate them, so one may still be lower."]}, "run_times": {"this_property": ["Our DFT code, r²SCAN single point (8 atoms, 75 k-points): 6 s on 4 vCPUs (Intel Xeon).", "Our DFT code, HSE06 single point with band energies (8 atoms, 75 k-points, bands at 2 k-points): 24 s on 16 vCPUs (AMD EPYC).", "Our DFT code, r²SCAN single point with band energies (8 atoms, 147 k-points, bands at 4 k-points): 8 s on 4 vCPUs (Intel Xeon).", "Our DFT code, r²SCAN DFPT Γ-point phonons, permittivity and Born charges with their ground state (8 atoms, 75 k-points, 144-point k-mesh for the field's response in a reduced basis, 384-point k-mesh for the sum of the electric susceptibility): 3.3 min on 4 vCPUs (AMD EPYC).", "pydefect, finite-size charge corrections, 17 runs: 2 to 8 s each on 4 vCPUs, summing to 58 s.", "Its runs, timed or not, include those on the perfect crystal, and the semilocal search for the defect's structures."]}}